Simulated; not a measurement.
{"formula": "LaAu6", "space_group": "C2/c", "property": "orbital make-up of the electronic states", "method": {"name": "r²SCAN, with Löwdin's projections of the states", "program": "our DFT code", "known_error": "In our tests on 61 crystals, our DFT code and VASP agreed within 0.05 eV on a centre and 1 point on a share nine times in ten, but another choice of orbitals often changes a share by 10 to 60% of itself, and typically moves a centre by 0.1 eV, or by 0.3 for an early metal's d and 0.7 for a metal's p."}, "notes": ["Our DFT code projects the states on free atoms' orbitals, made orthogonal by Löwdin's method, and our own script averages over energy, so counts and shares are approximate.", "A shell's centre is the mean energy of the middle 80% of its filled states, over all its element's atoms, and its marks are the means around their 10% and 90% points. Its count includes its share of the bonds, so a formally empty shell has one too.", "Energies are from the Fermi level, and states are counted down to −12 eV, or −17 for La 5d. A shell may have gaps between its marks, so its centre is a mean and needn't be a level. Weight in a distant band can pull a mark far out, and the centre too.", "Densities of states are of both spins, and are converged to about 5%, except beside narrow peaks and in dips. Those at the Fermi level are averaged over about 0.1 eV, so beside a steep edge they take in its tail.", "The d shell of La is wide enough to take in part of the neighbours' states, so its weight in the filled states and at the Fermi level can be too high.", "The f shell of La is empty in the free atom, so its count is mixed in from other states, and its weight in the filled states and at the Fermi level depends much on the projection.", "These states are calculated without spin–orbit coupling, which would split Au 5d."], "caution": "Some of these results are doubtful; see the notes after them.", "values": {"filled_shells": {"La 5d": {"electrons_per_atom": 2.2, "centre_eV": -3.42, "lower_mark_eV": -6.6, "upper_mark_eV": -0.3}, "La 4f": {"electrons_per_atom": 0.2, "centre_eV": -2.79, "lower_mark_eV": -5.8, "upper_mark_eV": -0.2}, "Au 5d": {"electrons_per_atom": 9.7, "centre_eV": -4.48, "lower_mark_eV": -6.2, "upper_mark_eV": -2.7}}, "states_at_the_fermi_level_per_eV_per_atom": 0.35, "mean_states_per_eV_per_atom_in_ranges_from_the_fermi_level": {"−1.5 to 0 eV": 0.31, "−0.3 to 0 eV": 0.35, "0 to 0.3 eV": 0.38, "0 to 1.5 eV": 0.34}, "shares_at_the_fermi_level_percent": {"La 5d": 31, "Au 5d": 18, "La 4f": 4, "the rest": 48}, "states_at_the_fermi_level_per_eV_per_atom_of_its_element": {"La 5d": 0.75, "La 4f": 0.09, "Au 5d": 0.074}}, "structure": {"cell": {"a": 7.914, "b": 7.941, "c": 9.083, "beta": 99.6}, "sites": [["La", "4e", 0, 0.19, 0.25], ["Au", "8f", 0.1002, 0.4387, 0.6365], ["Au", "8f", 0.1451, 0.1844, 0.8747], ["Au", "8f", 0.1971, 0.0828, 0.582]], "relaxed_in": "r²SCAN", "starting_structure": "a calculated one from the Open Quantum Materials Database"}, "ground_state": {"method": "r²SCAN", "program": "our DFT code", "energy_above_hull_meV_per_atom": 0, "magnetic_order": "none"}, "notes_on_the_results": {"notes": ["Within 1.5 eV of the Fermi level the density of states, per eV and atom and averaged over about 0.1 eV, is highest (0.53) at the upper end of that range. Within 1.5 eV of the Fermi level it is lowest (0.24) at the lower end of that range.", "The rest of the states lies in shells that aren't named, such as most elements' outer s, or in no orbital, as between the atoms. At the Fermi level it is so large that the named shells are a poor description. Most metals' empty p shells aren't projected on, so their neighbours' counts and shares take in part of that weight.", "The remaining notes are on the crystal's structure and ground state.", "Learned potentials relaxed some other structures of this formula and put them higher, and DFT didn't calculate them, so one may still be lower."]}, "run_times": {"this_property": ["Our DFT code, r²SCAN single point with density of states (14 atoms, 196 k-points, 1,152-point k-mesh for the density of states): 79 s on 16 vCPUs (AMD EPYC)."]}}